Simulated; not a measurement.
{"formula": "BaPtS3", "space_group": "P6_3/mmc", "property": "lattice thermal conductivity", "of": {"temperature_K": 300}, "method": {"name": "harmonic phonons by finite displacements in r²SCAN", "program": "Our DFT code for the forces and phonopy 4.13 for the interpolation, with our own scripts for the force constants and sums", "known_error": "In our tests of r²SCAN, 11 of 136 crystals with a measured structure had an imaginary mode, and in 7 crystals whose lowest mode was at 20i to 73i cm⁻¹, VASP's lay within 9 cm⁻¹ of it."}, "notes": ["The values leave out spin–orbit coupling."], "caution": "Some of these results are doubtful; see the notes after them.", "structure": {"cell": {"a": 6.68, "c": 6.171}, "sites": [["Ba", "2c", "1/3", "2/3", 0.25], ["Pt", "2a", 0, 0, 0], ["S", "6h", 0.8412, 0.6824, 0.25]], "relaxed_in": "r²SCAN", "starting_structure": "a calculated one from the Open Quantum Materials Database"}, "values": {"conductivity_W_per_m_K": null}, "ground_state": {"method": "r²SCAN", "program": "our DFT code", "energy_above_hull_meV_per_atom": 63, "magnetic_order": "none"}, "notes_on_the_results": {"notes": ["No conductivity was calculated, since the Boltzmann equation needs every phonon to be real.", "There are imaginary modes at 3 of the 4 wavevectors that were calculated. The lowest calculated mode is 48i cm⁻¹ at M. It has 57% of its kinetic energy on Pt and 43% on S, and moves the atoms mostly along c. S moves furthest. So the crystal would distort at 0 K, unless zero-point motion prevents it. Heat can make such a structure stable, which harmonic phonons can't show.", "The remaining notes are on the crystal's structure and ground state.", "At its size, the gap in r²SCAN is typically 20 to 40% too narrow, by our tests, and can be under half the real one."]}, "run_times": {"this_property": ["Our DFT code, r²SCAN single point (10 atoms, 288 k-points): 13 s on 4 vCPUs (AMD EPYC).", "Our DFT code, r²SCAN single point, 19 runs: from 12 s (10 atoms, 288 k-points) to 68 s (20 atoms, 144 k-points) on 16 vCPUs, summing to 8.4 min.", "Our DFT code, r²SCAN DFPT permittivity and Born charges with their ground state (10 atoms, 5×5×5 k-mesh, further k-points of its own for the field's response): 15 s on 16 vCPUs (AMD EPYC).", "phonopy, phonon spectrum and thermal properties from given force constants (10 atoms): 2 s on 4 vCPUs (Intel Xeon).", "phonopy, phonon density of states from given force constants (10 atoms): 2 s on 4 vCPUs (Intel Xeon).", "Together these used 2.3 vCPU-hours."]}}